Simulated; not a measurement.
{"material": "ZnO with Mg on 66.7% of the cation sites, stress-free", "series": ["ZnO with n Mg on cation sites, in a cell of 48 formula units, stress-free: the number n changes"], "method": "Plane-wave PAW DFT in our DFT code, with static nuclei, in a neutral periodic cell of 48 formula units, Mg32Zn16O48. Structures were searched with the learned potential PET-MAD, which also proposed the steps, and relaxed on r²SCAN+rVV10's forces at the k-point (¼, ¼, ¼). Values in r²SCAN, PBEsol and LDA are each relaxed again in that functional, on its own lattice, and HSE06's are single points on the r²SCAN+rVV10 structures. Energies, gaps and charges are taken on four k-points that include Γ, after a search for lower electronic states, which also tries spin in the main method, and in the others if the gap is narrow. A gap is between the last filled and the first empty level there, a defect's included. The smooth cutoff is centred at 570 eV, or 510 eV in HSE06. The cell's size and c/a are free, and it keeps its hexagonal or cubic shape. The cations are in one fixed quasi-random arrangement. Coordinations are Hoppe's effective ones, with their weighted bond lengths. The layered structure is the wurtzite's own cell, relaxed with each column's mean buckling held at zero, so it needn't be a minimum. Rock salt and zinc blende have a quasi-random arrangement of their own. Two cells' levels are lined up by the mean electrostatic potential at their O atoms. There is no vibrational, surface or interface energy.", "known_errors": ["The checks against measurements give mean differences, for r²SCAN+rVV10 unless another method is named. Our marks were set beforehand. A value's is in brackets, and changes between compositions or stresses have to be within 50% of their size, with 80% going the right way.", "The lattice constant a, against AlScN and GaScN films: 0.8% off on 13 values (mark 1%); the changes are 31% off; 9 of 9 go the right way. This met our marks.", "The ratio c/a, against AlScN, AlBN, GaScN and ZnMgO films: 0.9% off on 20 values (mark 1.5%); the changes are 33% off; 12 of 12 go the right way. This met our marks.", "The HSE06 gap, against AlScN, AlBN, AlYN and ZnMgO films: 12% off on 13 values (mark 10%); the changes are 39% off; 7 of 8 go the right way. This missed our marks.", "The dopant's share past which rock salt is lower than wurtzite, against where it first appears in films: 33% off on 4 values (mark 25%). This missed our marks. It's 49% against 35 to 40% in AlScN, 37% against 58% in ZnMgO, and 19% against 30% in AlCrN.", "Other dopants weren't checked, nor the effects of vacancies or strain.", "VASP's r²SCAN+rVV10 differs by 1% on 7 energies (of 339 meV per formula unit on average).", "In undoped crystals, on 33 energies (of 350 meV per formula unit on average), the differences from the RPA are 3% for r²SCAN+rVV10, 5% for r²SCAN, 9% for PBEsol, 6% for LDA and 4% for HSE06.", "A doped cell's stress-free phases are searched twice, the second time harder. So a lower form may remain.", "Another quasi-random arrangement of the dopants changed 36 energies between phases by 5% on average, and 27 meV per formula unit at most."], "energy_over_the_wurtzite_phase_meV_per_formula_unit": {"layered hexagonal (held flat)": {"r²SCAN+rVV10": -32.5, "r²SCAN": -21.3, "PBEsol": -20.2, "LDA": -34.2, "HSE06": -7.6, "methods_agree_on_the_sign": "yes"}, "rock salt": {"r²SCAN+rVV10": -124.1, "r²SCAN": -79.7, "PBEsol": -80.0, "LDA": -116.6, "HSE06": -35.9, "methods_agree_on_the_sign": "yes"}, "zinc blende": {"r²SCAN+rVV10": 46.3, "r²SCAN": 46.4, "PBEsol": 42.2, "LDA": 42.2, "HSE06": 49.9, "methods_agree_on_the_sign": "yes"}}, "lowest_of_these": {"r²SCAN+rVV10": "rock salt", "r²SCAN": "rock salt", "PBEsol": "rock salt", "LDA": "rock salt", "HSE06": "rock salt"}, "changes": {"from": "ZnO, stress-free", "the layered hexagonal (held flat) phase's energy over the wurtzite phase's, in meV per formula unit": {"r²SCAN+rVV10": -140.1, "r²SCAN": -140.1, "PBEsol": -141.9, "LDA": -158.6, "HSE06": -138.8, "methods_agree_on_the_sign": "yes"}, "the rock salt phase's energy over the wurtzite phase's, in meV per formula unit": {"r²SCAN+rVV10": -275.8, "r²SCAN": -285.6, "PBEsol": -304.2, "LDA": -333.3, "HSE06": -299.3, "methods_agree_on_the_sign": "yes"}, "the zinc blende phase's energy over the wurtzite phase's, in meV per formula unit": {"r²SCAN+rVV10": 28.9, "r²SCAN": 28.4, "PBEsol": 28.2, "LDA": 29.0, "HSE06": 27.0, "methods_agree_on_the_sign": "yes"}, "the wurtzite phase's gap, in eV": {"r²SCAN+rVV10": 1.72, "r²SCAN": 1.7, "PBEsol": 1.57, "LDA": 1.63, "HSE06": 1.56, "methods_agree_on_the_sign": "yes"}, "the wurtzite phase's last filled and first empty levels, in eV": {"HSE06": [-1.16, 0.4]}}, "phases": {"wurtzite": {"search": "PET-MAD relaxed 51 starts, of which 51 kept this phase, and r²SCAN+rVV10 refined 2.", "r²SCAN+rVV10": {"a_A": 3.257, "c_A": 5.101, "c_over_a": 1.566, "mean_u": 0.3881, "least_and_most_buckling_of_a_column_A": [0.56, 0.58], "volume_per_cation_site_A3": 23.44, "by_element": {"Mg": {"coordination": 4.0, "bond_A": 1.965, "bader_charge_e": 1.73}, "Zn": {"coordination": 4.0, "bond_A": 1.976, "bader_charge_e": 1.26}, "O": {"coordination": 4.0, "bond_A": 1.969, "bader_charge_e": -1.58}}}, "r²SCAN": {"a_A": 3.263, "c_A": 5.122}, "PBEsol": {"a_A": 3.267, "c_A": 5.124}, "LDA": {"a_A": 3.229, "c_A": 5.06}, "gap_eV": {"r²SCAN+rVV10": 2.93, "r²SCAN": 2.96, "PBEsol": 2.29, "LDA": 2.44, "HSE06": 4.13}}, "layered hexagonal (held flat)": {"r²SCAN+rVV10": {"a_A": 3.464, "c_A": 4.241, "c_over_a": 1.225, "mean_u": 0.5, "least_and_most_buckling_of_a_column_A": [0.0, 0.0], "volume_per_cation_site_A3": 22.03, "by_element": {"Mg": {"coordination": 4.9, "bond_A": 2.033, "bader_charge_e": 1.74}, "Zn": {"coordination": 4.8, "bond_A": 2.046, "bader_charge_e": 1.29}, "O": {"coordination": 4.9, "bond_A": 2.037, "bader_charge_e": -1.59}}}, "r²SCAN": {"a_A": 3.471, "c_A": 4.251}, "PBEsol": {"a_A": 3.475, "c_A": 4.261}, "LDA": {"a_A": 3.434, "c_A": 4.204}, "gap_eV": {"r²SCAN+rVV10": 2.51, "r²SCAN": 2.56, "PBEsol": 1.91, "LDA": 2.04, "HSE06": 3.73}, "last_filled_and_first_empty_levels'_shifts_from_the_wurtzite_phase_eV": {"HSE06": [0.61, 0.22]}}, "rock salt": {"search": "PET-MAD relaxed 51 starts, of which 51 kept this phase, and r²SCAN+rVV10 refined 2.", "r²SCAN+rVV10": {"a_A": 4.216, "volume_per_cation_site_A3": 18.73, "by_element": {"Zn": {"coordination": 6.0, "bond_A": 2.123, "bader_charge_e": 1.31}, "Mg": {"coordination": 6.0, "bond_A": 2.1, "bader_charge_e": 1.75}, "O": {"coordination": 6.0, "bond_A": 2.107, "bader_charge_e": -1.6}}}, "r²SCAN": {"a_A": 4.226}, "PBEsol": {"a_A": 4.232}, "LDA": {"a_A": 4.179}, "gap_eV": {"r²SCAN+rVV10": 3.4, "r²SCAN": 3.39, "PBEsol": 2.59, "LDA": 2.85, "HSE06": 4.57}, "last_filled_and_first_empty_levels'_shifts_from_the_wurtzite_phase_eV": {"HSE06": [0.6, 1.04]}}, "zinc blende": {"search": "PET-MAD relaxed 51 starts, of which 51 kept this phase, and r²SCAN+rVV10 refined 2.", "r²SCAN+rVV10": {"a_A": 4.546, "volume_per_cation_site_A3": 23.49, "by_element": {"Zn": {"coordination": 4.0, "bond_A": 1.977, "bader_charge_e": 1.25}, "Mg": {"coordination": 4.0, "bond_A": 1.965, "bader_charge_e": 1.73}, "O": {"coordination": 4.0, "bond_A": 1.969, "bader_charge_e": -1.57}}}, "r²SCAN": {"a_A": 4.557}, "PBEsol": {"a_A": 4.561}, "LDA": {"a_A": 4.506}, "gap_eV": {"r²SCAN+rVV10": 2.82, "r²SCAN": 2.86, "PBEsol": 2.2, "LDA": 2.34, "HSE06": 4.03}, "last_filled_and_first_empty_levels'_shifts_from_the_wurtzite_phase_eV": {"HSE06": [-0.04, -0.14]}}}, "r²SCAN+rVV10_structure_of_the_wurtzite_phase": {"cell_A": [[9.772, 0.0, 0.0], [0.0, 11.284, 0.0], [0.0, 0.0, 10.203]], "fractional_positions": {"Mg": "0.9988 0.9996 0.0004; 0.9994 0.1674 0.2493; 0.1670 0.4168 0.2477; 0.0001 0.0008 0.5006; 0.9991 0.1689 0.7493; 0.9997 0.5000 0.9983; 0.1663 0.7497 0.9999; 0.1657 0.9158 0.2511; 0.9994 0.4981 0.5004; 0.1658 0.7501 0.4998; 0.1655 0.9173 0.7507; 0.3335 0.9995 0.0006; 0.5007 0.2507 0.9993; 0.3346 0.1674 0.2498; 0.5000 0.4154 0.2501; 0.3326 0.0010 0.5004; 0.3330 0.1667 0.7494; 0.5020 0.4173 0.7505; 0.3346 0.5007 0.0007; 0.4987 0.7509 0.9998; 0.3333 0.6662 0.2517; 0.3327 0.4986 0.5006; 0.5018 0.7491 0.5004; 0.3325 0.6657 0.7506; 0.4992 0.9171 0.7491; 0.6674 0.9976 0.9981; 0.6661 0.1657 0.2484; 0.8334 0.4166 0.2473; 0.8352 0.7502 0.9970; 0.6683 0.6685 0.2486; 0.6686 0.4994 0.4985; 0.8344 0.9176 0.7480", "Zn": "0.1674 0.2492 0.0007; 0.1663 0.2525 0.4994; 0.1683 0.4159 0.7520; 0.9999 0.6663 0.2498; 0.0012 0.6662 0.7502; 0.5006 0.2508 0.5018; 0.5002 0.9164 0.2512; 0.8331 0.2492 0.0006; 0.6658 0.0007 0.5011; 0.8326 0.2515 0.4991; 0.6670 0.1673 0.7507; 0.8315 0.4178 0.7517; 0.6649 0.5002 0.0024; 0.8333 0.9161 0.2512; 0.8322 0.7478 0.5001; 0.6661 0.6660 0.7517", "O": "0.0005 0.0007 0.1943; 0.1669 0.2496 0.1954; 0.9998 0.1666 0.4432; 0.1663 0.4184 0.4412; 0.0002 0.0018 0.6940; 0.1667 0.2499 0.6941; 0.0001 0.1660 0.9430; 0.1675 0.4172 0.9469; 0.0000 0.4991 0.1918; 0.1679 0.7500 0.1941; 0.0002 0.6651 0.4449; 0.1662 0.9169 0.4447; 0.0005 0.4988 0.6941; 0.1676 0.7509 0.6937; 0.0009 0.6660 0.9443; 0.1662 0.9167 0.9450; 0.3321 0.0003 0.1948; 0.5004 0.2498 0.1922; 0.3336 0.1670 0.4437; 0.5004 0.4175 0.4441; 0.3323 0.0002 0.6942; 0.4996 0.2508 0.6967; 0.3348 0.1660 0.9433; 0.4994 0.4167 0.9435; 0.3343 0.5000 0.1944; 0.4996 0.7492 0.1939; 0.3335 0.6662 0.4457; 0.4988 0.9163 0.4469; 0.3350 0.4997 0.6942; 0.4989 0.7500 0.6943; 0.3329 0.6667 0.9442; 0.4994 0.9166 0.9424; 0.6667 0.9994 0.1919; 0.8328 0.2497 0.1950; 0.6662 0.1666 0.4418; 0.8339 0.4173 0.4406; 0.6666 0.9999 0.6960; 0.8327 0.2513 0.6936; 0.6661 0.1652 0.9461; 0.8325 0.4169 0.9460; 0.6661 0.5007 0.1974; 0.8341 0.7504 0.1906; 0.6661 0.6657 0.4415; 0.8335 0.9164 0.4465; 0.6664 0.5005 0.6914; 0.8332 0.7500 0.6956; 0.6664 0.6675 0.9469; 0.8341 0.9162 0.9411"}}, "run_times": ["one phase's search with PET-MAD, and its r²SCAN+rVV10 relaxations in our DFT code, 3 runs (96 atoms): 102 to 117 s each on 4 vCPUs (AMD EPYC).", "one phase's search with PET-MAD, and its r²SCAN+rVV10 relaxations in our DFT code, 3 runs (96 atoms): 112 to 169 s each on 8 vCPUs (AMD EPYC).", "one route's r²SCAN+rVV10 relaxations and elastic bands in our DFT code, with starts and steps from PET-MAD (96 atoms): 741 s on 4 vCPUs (AMD EPYC).", "r²SCAN+rVV10 single points in our DFT code, with a search for lower electronic states and Bader charges (96 atoms): 318 s on 8 vCPUs (AMD EPYC).", "the phases, bands and saddle relaxed again in r²SCAN, in our DFT code, with steps from PET-MAD (96 atoms): 823 s on 4 vCPUs (AMD EPYC).", "r²SCAN single points in our DFT code, with a search for lower electronic states (96 atoms): 91 s on 8 vCPUs (AMD EPYC).", "the phases, bands and saddle relaxed again in PBEsol, in our DFT code, with steps from PET-MAD (96 atoms): 327 s on 4 vCPUs (AMD EPYC).", "PBEsol single points in our DFT code, with a search for lower electronic states (96 atoms): 60 s on 8 vCPUs (AMD EPYC).", "the phases, bands and saddle relaxed again in LDA, in our DFT code, with steps from PET-MAD (96 atoms): 279 s on 4 vCPUs (AMD EPYC).", "LDA single points in our DFT code, with a search for lower electronic states (96 atoms): 65 s on 8 vCPUs (AMD EPYC).", "HSE06 single points in our DFT code, with a search for lower electronic states (96 atoms): 46 s on one H200."]}